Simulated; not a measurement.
{"formula": "TiNiIr", "space_group": "P6_3/mmc", "property": "Mössbauer parameters", "of": {"nucleus": "193Ir"}, "method": {"name": "r²SCAN", "program": "dft", "known_error": "These runs use's own PAW data, which differ from the ground state's."}, "notes": ["Spin–orbit coupling is left out, which can move the gradients at and beside Ir. In our tests it moved some heavy elements' by next to nothing, and Bi's in Bi₂Se₃ by over half."], "values": {"sites": {"Ir": {"isomer_shift_mm_per_s": 1.24, "quadrupole_splitting_mm_per_s": -3.43, "Vzz_1e21_V_per_m2": -22.2, "asymmetry": 0, "Vzz_axis": "along c (towards a neighbouring Ir)"}}}, "structure": {"cell": {"a": 4.145, "c": 5.309}, "sites": [["Ti", "2c", "1/3", "2/3", 0.25], ["Ni", "2d", "1/3", "2/3", 0.75], ["Ir", "2a", 0, 0, 0]], "relaxed_in": "r²SCAN", "starting_structure": "a guess, made by putting other elements into another crystal's structure, and relaxing or resizing it with learned potentials"}, "ground_state": {"method": "r²SCAN", "program": "dft", "energy_above_hull_meV_per_atom": 0, "magnetic_order": "none"}, "notes_on_the_results": {"notes": ["The parameters are for atoms at rest. Velocities are for the γ ray of 73 keV. The splitting has the sign of eQVzz, for the ground level's tabulated quadrupole moment Q of +751 mb (Stone, IAEA, INDC(NDS)-0833, 2021).", "By Löwdin's projections in the DFT code, Ir's d orbitals hold 8.02 electrons, and dxy + dx²−y² − (dxz + dyz)/2 − dz² is +0.06, with z along the axis of Vzz. These counts move charge from anions to cations, so they compare only between sites with like neighbours, and to about 0.03 electron. A positive imbalance makes Vzz more positive, but uneven p orbitals, which aren't counted, often outweigh it.", "The isomer shift is against Ir metal, from the density at the nucleus by a straight line that is fitted to the measured shifts of 7 sites. So few sites make the known error itself unsure, and five of them are complex ions, which we calculated in salts of our own choice."]}, "run_times": {"this_property": ["r²SCAN single point with electric field gradients (6 atoms, 6,400 k-points): 75 s on 4 vCPUs (Intel Xeon).", "r²SCAN single point with electric field gradients on a coarser k-mesh as a check (6 atoms, 2,700 k-points): 15 s on 4 vCPUs (Intel Xeon).", "r²SCAN single point (6 atoms, 1,440 k-points): 14 s on 4 vCPUs (AMD EPYC).", "Together these used 6.9 vCPU-minutes."]}}